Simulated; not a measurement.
{"formula": "CaLa3Zn2", "space_group": "P4/mmm", "property": "Bader charges", "method": {"name": "r²SCAN, with Bader's analysis of the density", "program": "our DFT code", "known_error": "In our tests on over 100 crystals, our DFT code's and VASP's mean charges of an element differed by 0.01 e in the median, and by about 0.3 e at most, in perchlorates, where our DFT code's match a calculation with all the electrons."}, "notes": ["Sites are numbered by element in the order of the structure's list, and are given only where an element's atoms differ by 0.05 e or more.", "A Bader charge is not an oxidation state: in a salt it's usually smaller, and in an alloy it also counts how the atoms share the space.", "Our own script averages the atoms' charges, and gives any maximum of the density on a bond between two like atoms of a non-metal or metalloid to those atoms.", "Electrons between the atoms, as in an electride, count as an atom's unless the density has a maximum there."], "caution": "Some of these results are doubtful; see the notes after them.", "structure": {"cell": {"a": 3.829, "c": 12.829}, "sites": [["Ca", "1a", 0, 0, 0], ["La", "1d", 0.5, 0.5, 0.5], ["La", "2h", 0.5, 0.5, 0.2265], ["Zn", "2g", 0, 0, 0.3577]], "relaxed_in": "r²SCAN", "starting_structure": "a calculated one from the Alexandria database"}, "values": {"mean_charges_e": {"Ca": null, "La": 0.68, "Zn": -1.33}, "charges_of_unlike_sites_e": {"La1": 1.1, "La2": 0.47}, "mean_basin_volumes_Å3": {"Ca": 23.4, "La": 33.5, "Zn": 29.6}, "electrons_outside_the_atoms_per_formula_unit": null}, "ground_state": {"method": "r²SCAN", "program": "our DFT code", "energy_above_hull_meV_per_atom": 21, "magnetic_order": "ferrimagnetic", "kind_of_order_is_decided_in_this_method": false}, "notes_on_the_results": {"notes": ["The density has maxima away from the nuclei, whose 0.32 electrons per formula unit belong to no atom.", "Some are so faint that a small change of the density could remove them. Ca has +0.95 e with them and about +0.74 without, so its charge is not settled.", "The basins leave out 3% of the cell, where the density is under 0.001 electrons per bohr³ or belongs to no atom.", "The remaining notes are on the crystal's structure and ground state.", "The magnetic order is undecided, since a rougher run with opposed spins, which are slight within the atomic spheres, ended near or below parallel spins and wasn't followed up. DFT often gives a metal weak moments that the real one lacks, so this one's may not be real."]}, "run_times": {"this_property": ["Our DFT code, r²SCAN single point with Bader charges (6 atoms, 486 k-points, spin-polarised): 3.6 min on 4 vCPUs (AMD EPYC)."]}}